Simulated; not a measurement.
{"formula": "YbRuRhGe2", "space_group": "I-4m2", "property": "Bader charges", "method": {"name": "r²SCAN, with Bader's analysis of the density", "program": "our DFT code", "known_error": "In our tests on over 100 crystals, our DFT code's and VASP's mean charges of an element differed by 0.01 e in the median, and by about 0.3 e at most, in perchlorates, where our DFT code's match a calculation with all the electrons."}, "notes": ["A Bader charge is not an oxidation state: in a salt it's usually smaller, and in an alloy it also counts how the atoms share the space.", "Our own script averages the atoms' charges, and gives any maximum of the density on a bond between two like atoms of a non-metal or metalloid to those atoms.", "Electrons between the atoms, as in an electride, count as an atom's unless the density has a maximum there.", "The values leave out spin–orbit coupling.", "The remaining notes are on the crystal's structure and ground state.", "r²SCAN binds trivalent Yb too weakly, by about 0.6 eV for each Yb atom beyond its usual error, and divalent YbCl₂ by 0.4, in our tests against measurement. It also puts Yb's filled 4f levels too high, which narrows the gap of a compound of divalent Yb or closes it."], "caution": "The crystal's structure or ground state is in some doubt; see the notes after the results.", "values": {"mean_charges_e": {"Yb": 1.52, "Ru": -0.56, "Rh": -0.71, "Ge": -0.12}, "mean_basin_volumes_Å3": {"Yb": 16.0, "Ru": 19.0, "Rh": 19.0, "Ge": 17.0}}, "structure": {"cell": {"a": 4.181, "c": 10.062}, "sites": [["Yb", "2a", 0, 0, 0], ["Ru", "2c", 0, 0.5, 0.25], ["Rh", "2d", 0, 0.5, 0.75], ["Ge", "4e", 0, 0, 0.3719]], "relaxed_in": "r²SCAN", "starting_structure": "a calculated one from the Open Quantum Materials Database"}, "ground_state": {"method": "r²SCAN", "program": "our DFT code", "energy_above_hull_meV_per_atom": 0, "magnetic_order": "ferromagnetic", "kind_of_order_is_decided_in_this_method": false}, "notes_on_the_results": {"notes": ["The remaining notes are on the crystal's structure and ground state.", "The magnetic order is undecided, since the lowest states are too close to rank with confidence. DFT often gives a metal weak moments that the real one lacks, so this one's may not be real.", "Spin–orbit coupling takes the ground state's density of states at the Fermi level from 0.81 to 1.32 per eV per atom. So large a change may come from a sharp peak, and is then unreliable."]}, "run_times": {"this_property": ["Our DFT code, r²SCAN single point with Bader charges (5 atoms, 1,152 k-points, spin-polarised): 3.2 min on 4 vCPUs (Intel Xeon)."]}}